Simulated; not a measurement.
{"formula": "C16H14N4O5", "space_group": "P-1", "property": "band gap", "method": {"name": "HSE06, without phonons or spin–orbit coupling, but for the values that name the coupling", "program": "dft", "known_error": ""}, "notes": ["HSE06's band edges were sought on its k-mesh, at points where the ground state's bands lie at or near their edges, and where its own levels pointed to a narrower gap. So a place that symmetry doesn't fix is usually taken from those bands, and is only rough.", "Coordinates of k are in the reciprocal axes of the conventional cell."], "values": {"band_gap_eV": 3.41, "gap_type": "indirect", "valence_top_at": "zone-boundary point k = (0.5, 0.5, 0.5)", "conduction_bottom_at": "zone-boundary point k = (0.5, 0, 0.5)", "least_direct_gap_eV": 3.46, "least_direct_gap_at": "near k = (0.5, 0.17, 0.58)", "band_gap_with_spin_orbit_eV": 3.41}, "structure": {"cell": {"a": 4.879, "b": 10.746, "c": 14.354, "alpha": 82.58, "beta": 83.68, "gamma": 79.22}, "sites": [["C", "2i", 0.0238, 0.3225, 0.4546], ["C", "2i", 0.0201, 0.2602, 0.968], ["C", "2i", 0.0615, 0.0868, 0.7089], ["C", "2i", 0.0556, 0.3694, 0.9053], ["C", "2i", 0.0854, 0.1793, 0.6296], ["C", "2i", 0.0881, 0.8497, 0.4345], ["C", "2i", 0.1202, 0.7786, 0.5234], ["C", "2i", 0.1948, 0.3526, 0.518], ["C", "2i", 0.2281, 0.2821, 0.6049], ["C", "2i", 0.2216, 0.1517, 0.9586], ["C", "2i", 0.2257, 0.7345, 0.9627], ["C", "2i", 0.2475, 0.4931, 0.7882], ["C", "2i", 0.29, 0.3693, 0.8378], ["C", "2i", 0.3025, 0.8135, 0.587], ["C", "2i", 0.4536, 0.1507, 0.8913], ["C", "2i", 0.4917, 0.2589, 0.8315], ["H", "2i", -0.0041, 0.6213, 0.6134], ["H", "2i", 0.1602, 0.0732, 0.7741], ["H", "2i", 0.1954, 0.0653, 1.0039], ["H", "2i", 0.1886, 0.2787, 0.2079], ["H", "2i", 0.2306, 0.1293, 0.2479], ["H", "2i", 0.3038, 0.4323, 0.4975], ["H", "2i", 0.2879, 0.4778, 0.0724], ["H", "2i", 0.3631, 0.3054, 0.6526], ["H", "2i", 0.3385, 0.9967, 0.4163], ["H", "2i", 0.3763, 0.5345, 0.731], ["H", "2i", 0.3269, 0.7425, 0.2196], ["H", "2i", 0.4129, 0.8246, 0.8604], ["H", "2i", 0.3959, 0.9366, 0.1146], ["H", "2i", 0.4615, 0.7689, 0.7052], ["O", "2i", 0.2386, 0.8402, 0.9047], ["O", "2i", 0.3262, 0.7399, 0.668], ["O", "2i", 0.3295, 0.2011, 0.2226], ["O", "2i", 0.4039, 0.6381, 0.9599], ["O", "2i", 0.4229, 0.9045, 0.5648], ["N", "2i", 0.0116, 0.5615, 0.8215], ["N", "2i", 0.1028, 0.5135, 0.1074], ["N", "2i", 0.1112, 0.9888, 0.3052], ["N", "2i", 0.2006, 0.9503, 0.392]], "relaxed_in": "r²SCAN+rVV10", "starting_structure": "a measured one from the Crystallography Open Database"}, "ground_state": {"method": "r²SCAN+rVV10", "program": "dft", "energy_above_hull_meV_per_atom": 207, "band_gap_eV": 2.73, "magnetic_order": "none"}, "notes_on_the_results": {"notes": ["At their nearest, the two edges' k-points lie 0.30 Å⁻¹ apart.", "Spin–orbit coupling doesn't change the gap in r²SCAN on this structure, and so is taken not to change HSE06's.", "The remaining notes are on the crystal's structure and ground state.", "Its volume ends 5% smaller than in the measured structure from which it began. The calculation leaves out thermal and zero-point expansion."]}, "run_times": {"this_property": ["HSE06 single point with band energies (78 atoms, 12 k-points, bands at 5 k-points): 99 s on 32 vCPUs (Intel Xeon).", "r²SCAN single point, 2 runs (78 atoms): 14 s (16 k-points) and 78 s (64 k-points) on 16 vCPUs (Intel Xeon).", "r²SCAN single point with band energies, 2 runs (78 atoms, 16 k-points): 26 s (bands at 56 k-points) and 84 s (bands at 67 k-points) on 16 vCPUs.", "r²SCAN+SOC single point with band energies (78 atoms, 16 k-points, with a search for the band edges over many further k-points): 31 s on 16 vCPUs (AMD EPYC).", "Together these used 1.9 vCPU-hours.", "Of these, the runs added for a study of the band edges with spin–orbit coupling (methods run: r²SCAN, r²SCAN+SOC) used 62 vCPU-minutes.", "A calculation may also rest on runs that weren't added for it."]}}